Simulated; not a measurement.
{"formula": "Mg2NbIr", "space_group": "F-43m", "property": "Bader charges", "method": {"name": "r²SCAN, with Bader's analysis of the density", "program": "our DFT code", "known_error": "In our tests on over 100 crystals, our DFT code's and VASP's mean charges of an element differed by 0.01 e in the median, and by about 0.3 e at most, in perchlorates, where our DFT code's match a calculation with all the electrons."}, "notes": ["Sites are numbered by element in the order of the structure's list, and are given only where an element's atoms differ by 0.05 e or more.", "A Bader charge is not an oxidation state: in a salt it's usually smaller, and in an alloy it also counts how the atoms share the space.", "Our own script averages the atoms' charges, and gives any maximum of the density on a bond between two like atoms of a non-metal or metalloid to those atoms.", "The values leave out spin–orbit coupling.", "The remaining notes are on the crystal's structure and ground state.", "In an intermetallic compound, boride, carbide or silicide of a transition metal, the gap in r²SCAN can be too wide as well as too narrow."], "structure": {"cell": {"a": 6.397}, "sites": [["Mg", "4a", 0, 0, 0], ["Mg", "4c", 0.25, 0.25, 0.25], ["Nb", "4b", 0.5, 0.5, 0.5], ["Ir", "4d", 0.75, 0.75, 0.75]], "relaxed_in": "r²SCAN", "starting_structure": "a calculated one from the Open Quantum Materials Database"}, "values": {"mean_charges_e": {"Mg": 1.54, "Nb": 0.56, "Ir": -3.63}, "charges_of_unlike_sites_e": {"Mg1": 1.57, "Mg2": 1.5}, "mean_basin_volumes_Å3": {"Mg": 5.5, "Nb": 18.2, "Ir": 36.1}}, "ground_state": {"method": "r²SCAN", "program": "our DFT code", "energy_above_hull_meV_per_atom": 63, "magnetic_order": "none"}, "run_times": {"this_property": ["Our DFT code, r²SCAN single point with Bader charges (4 atoms, 8×8×8 k-mesh): 9 s on 4 vCPUs (Intel Xeon)."]}}